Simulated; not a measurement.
{"formula": "Y2AgAuO4", "space_group": "P-6m2", "property": "Raman spectrum", "method": {"name": "harmonic modes at Γ, from force constants, Born charges and Raman tensors by perturbation theory in r²SCAN, with Placzek's formula for a powder's areas at 532 nm and 300 K, off resonance", "program": "The DFT code, with our own scripts for the modes, their symmetries and their areas", "known_error": "In our tests on 40 insulators, half of 110 measured Raman lines were met within 1.4%, and nine in ten within 7%; the line of largest area was the one that is measured strongest in 8 of 10 crystals (whose spectra we took from memory), and no efficiency was set against a measured one."}, "notes": ["Strongest means of largest area. Widths aren't calculated, and a narrow line may stand taller.", "Only a few kinds of bond are examined in naming a mode's motion, so it may also stretch others.", "The values leave out spin–orbit coupling.", "The remaining notes are on the crystal's structure and ground state.", "r²SCAN puts Cu's and Ag's filled d levels too high, so such a compound's gap is typically 0.8 to 1.5 eV too narrow, and can close.", "With spin–orbit coupling a gap in r²SCAN is usually too narrow, so it needn't be nearer the real one than the gap without."], "caution": "Some of these results are doubtful; see the notes after them.", "values": {"lines_allowed_by_symmetry": 10, "strongest_line_cm-1": 606, "strongest_line_percent_of_area": 30, "strongest_line_efficiency_1e-9_per_cm_per_sr": 80, "total_efficiency_1e-9_per_cm_per_sr": 260, "lines": [{"frequency_cm-1": 28, "symmetry": "E″", "area_percent_of_strongest": null, "kinetic_energy_and_motion": "Y 74%, O 26%"}, {"frequency_cm-1": 67, "symmetry": "E′", "area_percent_of_strongest": 45, "kinetic_energy_and_motion": "Ag 59%, Au 40%"}, {"frequency_cm-1": 93, "symmetry": "E′", "area_percent_of_strongest": 6, "kinetic_energy_and_motion": "Y 49%, Au 23%, Ag 21%"}, {"frequency_cm-1": 179, "symmetry": "A1′", "area_percent_of_strongest": 4, "kinetic_energy_and_motion": "Y 93%"}, {"frequency_cm-1": 302, "symmetry": "E″", "area_percent_of_strongest": "<1", "kinetic_energy_and_motion": "O 75%, Y 25%"}, {"frequency_cm-1": 325, "symmetry": "E′", "area_percent_of_strongest": 4, "kinetic_energy_and_motion": "O 81%, Y 18%"}, {"frequency_cm-1": 374, "symmetry": "E″", "area_percent_of_strongest": 91, "kinetic_energy_and_motion": "O 100%"}, {"frequency_cm-1": 396, "symmetry": "E′", "area_percent_of_strongest": 71, "kinetic_energy_and_motion": "O 99%"}, {"frequency_cm-1": 606, "symmetry": "A1′", "area_percent_of_strongest": 100, "kinetic_energy_and_motion": "O 95%; stretches Ag–O"}, {"frequency_cm-1": 656, "symmetry": "A1′", "area_percent_of_strongest": 7, "kinetic_energy_and_motion": "O 98%; stretches Au–O"}], "optical_modes_by_where_symmetry_allows_them": {"Raman": "3A1′ + 3E″", "infrared": "4A2″", "Raman and infrared": "4E′"}, "mean_electronic_permittivity": 4.87}, "structure": {"cell": {"a": 3.529, "c": 12.233}, "sites": [["Ag", "1a", 0, 0, 0], ["Y", "2h", "1/3", "2/3", 0.2528], ["Au", "1f", "2/3", "1/3", 0.5], ["O", "2g", 0, 0, 0.1682], ["O", "2i", "2/3", "1/3", 0.3348]], "relaxed_in": "r²SCAN", "starting_structure": "a calculated one from the Open Quantum Materials Database"}, "ground_state": {"method": "r²SCAN", "program": "dft", "energy_above_hull_meV_per_atom": 51, "magnetic_order": "none"}, "notes_on_the_results": {"notes": ["Its lines under 50 cm⁻¹ aren't counted among the strongest, in the shares or in the efficiencies. They lie close to the laser's own line, and their areas go nearly as the inverse square of an unsure frequency. As calculated, and in percent of the strongest line above 50 cm⁻¹, the area is 10 at 28 cm⁻¹.", "The line at 374 cm⁻¹ is 91% as strong as the strongest, so a small error could make them change places.", "In the vibration at 606 cm⁻¹, with the largest move of an atom taken as 0.1 Å, the first-order changes of length include +0.10 Å for Ag–O (2.06 Å long) and −0.05 to +0.01 Å for Y–O (2.27 to 2.29 Å long).", "For the three strongest lines above 50 cm⁻¹, the sites with at least 15% of the kinetic energy are: O1 (95%) in the A1′ line at 606 cm⁻¹; O2 (60%) and O1 (40%) in the E″ line at 374 cm⁻¹; O2 (69%) and O1 (31%) in the E′ line at 396 cm⁻¹. An element's sites are numbered in the structure's order.", "Polar modes are given at their transverse frequencies, with only the Raman area that is scattered within about 15 cm⁻¹ of those. Their longitudinal and oblique waves scatter at other frequencies, up to 680 cm⁻¹, and are left out of the lines, the total and the shares.", "A separate calculation of its harmonic spectrum, by frozen waves, found no imaginary mode at its own wavevectors."]}, "run_times": {"this_property": ["r²SCAN DFPT Γ-point phonons, permittivity and Born charges with their ground state (8 atoms, 98 k-points, further k-points of its own for the field's response): 72 s on 4 vCPUs (Intel Xeon).", "r²SCAN DFPT Raman tensors and χ⁽²⁾ with their ground state (8 atoms, 50 k-points, 300-point k-mesh for the density and further k-points of its own for the field's response): 61 s on 16 vCPUs (Intel Xeon).", "Together these used 21 vCPU-minutes."]}}